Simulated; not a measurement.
{"formula": "SrAgMnTe3", "space_group": "P2_1/m", "property": "orbital make-up of the electronic states", "method": {"name": "r²SCAN+rVV10, with Löwdin's projections of the states", "program": "our DFT code", "known_error": "In our tests on 61 crystals, our DFT code and VASP agreed within 0.05 eV on a centre and 1 point on a share nine times in ten, but another choice of orbitals often changes a share by 10 to 60% of itself, and typically moves a centre by 0.1 eV, or by 0.3 for an early metal's d and 0.7 for a metal's p."}, "notes": ["Our DFT code projects the states on free atoms' orbitals, made orthogonal by Löwdin's method, and our own script averages over energy, so counts and shares are approximate.", "A shell's centre is the mean energy of the middle 80% of its filled states, over all its element's atoms, and its marks are the means around their 10% and 90% points. Its count includes its share of the bonds, so a formally empty shell has one too.", "Energies are from the Fermi level, and states are counted down to −12 eV, or −17 for Te 5s and Te 5p. A shell may have gaps between its marks, so its centre is a mean and needn't be a level. Weight in a distant band can pull a mark far out, and the centre too.", "Densities of states are of both spins, and are converged to about 5%, except beside narrow peaks and in dips. Those at the Fermi level are averaged over about 0.1 eV, so beside a steep edge they take in its tail.", "The rest of the states lies in shells that aren't named, such as most elements' outer s, or in no orbital, as between the atoms. Most metals' empty p shells aren't projected on, so their neighbours' counts and shares take in part of that weight.", "The empty d shell of Sr is projected on for the shares, and not for the counts.", "The d shell of Sr is wide enough to take in part of the neighbours' states, so its weight at the Fermi level can be too high.", "These states are calculated without spin–orbit coupling, which would split Te 5p.", "The remaining notes are on the crystal's structure and ground state.", "r²SCAN+rVV10 can give a metal moments that are too large, or that the real one lacks, and can choose the wrong order."], "structure": {"cell": {"a": 8.185, "b": 4.324, "c": 9.764, "beta": 105.71}, "sites": [["Ag", "2e", 0.0782, 0.25, 0.0897], ["Sr", "2e", 0.2121, 0.25, 0.7675], ["Mn", "2e", 0.6787, 0.25, 0.6591], ["Te", "2e", 0.1037, 0.25, 0.3819], ["Te", "2e", 0.5613, 0.25, 0.3631], ["Te", "2e", 0.7137, 0.25, 0.9557]], "relaxed_in": "r²SCAN+rVV10", "starting_structure": "a calculated one from the Open Quantum Materials Database"}, "values": {"filled_shells": {"Ag 4d": {"electrons_per_atom": 9.9, "centre_eV": -4.53, "lower_mark_eV": -5.3, "upper_mark_eV": -2.9}, "Mn 3d": {"electrons_per_atom": 5.4, "centre_eV": -3.48, "lower_mark_eV": -4.4, "upper_mark_eV": -1.7}, "Te 5s": {"electrons_per_atom": 1.9, "centre_eV": -11.09, "lower_mark_eV": -11.7, "upper_mark_eV": -8.5}, "Te 5p": {"electrons_per_atom": 4.9, "centre_eV": -2.55, "lower_mark_eV": -4.8, "upper_mark_eV": -0.7}}, "states_at_the_fermi_level_per_eV_per_atom": 0.47, "mean_states_per_eV_per_atom_in_ranges_from_the_fermi_level": {"−1.5 to 0 eV": 0.57, "−0.3 to 0 eV": 0.41, "0 to 0.3 eV": 0.42, "0 to 1.5 eV": 0.14}, "shares_at_the_fermi_level_percent": {"Te 5p": 74, "Mn 3d": 11, "Sr 4d": 7, "Ag 4d": 3, "Te 5s": 2, "the rest": 4}, "states_at_the_fermi_level_per_eV_per_atom_of_its_element": {"Ag 4d": 0.075, "Sr 4d": 0.19, "Mn 3d": 0.32, "Te 5s": 0.017, "Te 5p": 0.69}}, "ground_state": {"method": "r²SCAN+rVV10", "program": "our DFT code", "energy_above_hull_meV_per_atom": 76, "magnetic_order": "ferromagnetic"}, "notes_on_the_results": {"notes": ["Within 1.5 eV of the Fermi level the density of states, per eV and atom and averaged over about 0.1 eV, is highest (0.92) at the lower end of that range. Unaveraged, it is under 0.002, as in a gap or a very light band, from about +0.52 to +0.97 eV."]}, "run_times": {"this_property": ["Our DFT code, r²SCAN+rVV10 single point with density of states, 2 runs (12 atoms, 160 k-points, 945-point k-mesh for the density of states, spin-polarised): 2.2 min each on 16 vCPUs (AMD EPYC).", "Of these, the runs added for the analysis of the shells (methods run: r²SCAN+rVV10) used 35 vCPU-minutes.", "Of these, the runs added for the analysis of the Fermi level (methods run: r²SCAN+rVV10) used 35 vCPU-minutes.", "A calculation may also rest on runs that weren't added for it."]}}